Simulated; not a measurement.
{"material": "P4₂/nmc Nb₄O₅(101) on Pnma NiGe(101)", "family": "joints between two conductors", "design": {"substrate": "NiGe", "film": "Nb4O5", "fit": 1}, "method": "One abrupt interface between two stoichiometric slabs in vacuum, at 0 K, with the film strained to the substrate. Indices are on the axes of each space group's standard setting. Each crystal was relaxed beforehand in r²SCAN+rVV10 in VASP. The learned potential PET-MAD ranked its faces and endings, and with D3 chose the arrangement, and but for magnetic metals and some other magnets set the film's thinning and inner displacements and each slab's far face, which DFT holds as they are. r²SCAN+rVV10 in our DFT code (PAW, 480 eV, dipole correction) relaxed up to 6 Å on each side of the interface, and the same atoms of each slab alone, for up to three pairs of endings. The values are those of the pair with the highest work of separation less the cost of its two cuts, which is the potential's less what the bare slabs gain in DFT.", "check_against_measurements": {"summary": "The works were compared with published values for 30 pairs. The 6 pairs of solid elements, whose values rest on estimated surface energies, were 0.27 J/m² off (root mean square), but the 24 of a metal on a carbide, nitride or boride, mostly measured as liquid drops and then raised by 28% (the median by which the solid metals' calculated surface energies exceed their liquids' measured surface tensions), were 1.3 J/m² too high on average, and their differences hardly beat predicting none (1.15 against 1.26 J/m²). The work functions of 41 faces, nearly all of elements, were 0.31 eV off, and 0.11 eV too low on average. Works between other compounds, and the distance, are unchecked. About a fifth of the library was added after this comparison: most of its magnets, ordered alloys and semimetals, every crystal of over 24 atoms, and those with Pr, Nd or a noble gas.", "properties": {"work of separation": {"bar": "missed, with an error in a change of 1.18 J/m², against a bar of 0.45 and 1.44 for predicting no change", "least_change_taken_as_resolved": "1.45 J/m²"}, "contact potential": {"bar": "missed, with an error in a change of 0.41 eV, against a bar of 0.30 and 0.82 for predicting no change", "least_change_taken_as_resolved": "0.45 eV"}}}, "warnings": ["Nothing tests how far the two crystals would react in time, or whether this interface could be grown. Other faces, endings or oxygen contents can give very different values."], "substrate": {"formula": "NiGe", "space_group": "Pnma", "lattice_lengths_A": [5.315, 3.426, 5.777], "face": "(101)", "cells_in_the_ending": 1, "outer_planes_before_relaxing": "Ni₂Ge, Ge at 0.8 Å, Ge at 1.6 Å, Ni₂Ge at 2.4 Å", "on_the_relaxed_bare_face": "each element's outermost atom lies at a depth of 0.0 Å for Ge and 0.2 Å for Ni", "bare_work_function_eV": 4.74}, "film": {"formula": "Nb4O5", "space_group": "P4_2/nmc", "lattice_lengths_A": [6.645, 6.645, 4.8], "face": "(101)", "cells_in_the_ending": 1, "outer_planes_before_relaxing": "O, Nb at 0.4 Å, Nb₂ at 0.8 Å, O₄ at 1.1 Å (the cut goes through a plane of O₂, and leaves it partly filled, with O)", "on_the_relaxed_bare_face": "each element's outermost atom lies at a depth of 0.0 Å for O and 0.7 Å for Nb", "note": "The lattice lengths are the unstrained crystal's, and the bare levels the strained film's.", "bare_work_function_eV": 3.46}, "fit": "1 cell of Nb₄O₅(101) on 2 of NiGe(101), with [010] along [010], in 53.8 Å² and 102 atoms; the film is strained by +3.1% and −4.2% in the plane and +0.6% along its normal", "values": {"work_of_separation_J_per_m2": 2.17, "shortest_distance_across_A": 1.97, "contact_potential_eV": -1.28}, "standard_errors": {"work_of_separation_J_per_m2": 0.06, "contact_potential_eV": 0.28, "shortest_distance_across_A": 0.24}, "definitions": {"work_of_separation_J_per_m2": "The energy to part the interface into two relaxed slabs, with the film still strained.", "shortest_distance_across_A": "The shortest distance between an atom of the substrate and one of the film.", "contact_potential_eV": "The film's work function less the substrate's, on the bare faces that join.", "standard_errors": "Rough allowances for tied endings, a field in a slab, charge in r²SCAN's bands or a semimetal's gap on the k-mesh. They aren't statistical, and leave out the method's own error."}, "search": ["the learned potential PET-MAD, with D3's dispersion, relaxed 64 placings of 4 pairs of endings, and has a work of separation of 2.38 J/m² for this one", "NiGe ends, before relaxing and in one cell of its face, in Ni₂Ge, Ge at 0.8 Å, Ge at 1.6 Å, Ni₂Ge at 2.4 Å", "Nb₄O₅ ends, before relaxing and in one cell of its face, in O, Nb at 0.4 Å, Nb₂ at 0.8 Å, O₄ at 1.1 Å (the cut goes through a plane of O₂, and leaves it partly filled, with O)"], "other_endings": ["in the same DFT with NiGe ending in Ge, Ni₂Ge at 0.8 Å, Ni₂Ge at 2.3 Å and Nb₄O₅ ending in Nb, O₄ at 0.8 Å, Nb₂ at 1.1 Å, Nb at 1.6 Å (the cut goes through a plane of Nb₂, and leaves it partly filled, with Nb), which ranks 0.06 J/m² behind: contact potential −1.84 eV and work of separation 2.04 J/m², with a bare work function of 5.00 eV for NiGe, a bare work function of 3.16 eV for Nb₄O₅ and Nb–Ni nearest across (its joined cell's furthest atom, of O, moved 0.40 Å)", "in the same DFT with NiGe ending in Ge, Ni₂Ge at 0.8 Å, Ni₂Ge at 2.3 Å, which ranks 0.11 J/m² behind: contact potential −1.54 eV and work of separation 1.94 J/m², with a bare work function of 5.00 eV for NiGe and O–Ni nearest across (its joined cell's furthest atom, of Ni, moved 0.54 Å)", "another pair of endings ties with the first, in this ranking or in the potential's alone, so its values could have come first"], "bonding": "shortest distance across 1.97 Å (O–Ni, the film's atom first); contacts within 1.17 times their covalent radii and 0.7 Å of both atoms' shortest: O–Ni 1.9 per nm² at 1.97 Å, Nb–Ni 7.4 per nm² at 2.56–2.59 Å, Nb–Ge 11.2 per nm² at 2.64–3.22 Å", "structure": {"cell_A": [[6.851, 0.0, 0.0], [0.0, 7.85, 0.0], [0.0, 0.0, 36.0]], "symbols": "Ni Ni Ge Ge Ge Ge Ni Ni Ni Ni Ge Ge Ge Ge Ni Ni Ni Ni Ge Ge Ge Ge Ni Ni Ni Ni Ge Ge Ge Ge Ni Ni Ni Ni Ge Ge Ge Ge Ni Ni Ni Ni Ge Ge Ge Ge Ni Ni O Nb Nb Nb O O O O Nb Nb O O O O Nb Nb Nb O O Nb Nb Nb O O O O Nb Nb O O O O Nb Nb Nb O O Nb Nb Nb O O O O Nb Nb O O O O Nb Nb Nb O", "substrate_atoms": 48, "positions_from_the_learned_potential_A": [[2.57, 3.75, 6.71], [0.85, 7.66, 6.76], [2.57, 1.44, 6.57], [2.57, 6.05, 7.2], [0.86, 3.99, 8.19], [0.86, 0.8, 8.84], [2.57, 2.42, 8.99], [0.85, 6.31, 9.0], [2.57, 0.19, 10.46], [0.86, 4.07, 10.52], [2.57, 5.72, 10.57], [2.57, 2.52, 11.28], [0.86, 0.45, 12.14], [0.86, 5.09, 12.75], [2.57, 6.75, 12.82], [0.86, 2.78, 12.95], [2.64, 4.48, 14.29], [0.85, 0.56, 14.5], [2.6, 2.17, 14.56], [2.59, 6.81, 15.12], [0.86, 4.54, 15.81], [0.85, 1.46, 16.81], [2.77, 3.21, 16.71], [0.85, 6.87, 16.61], [6.0, 3.75, 6.71], [4.28, 7.66, 6.76], [5.99, 1.44, 6.57], [5.99, 6.05, 7.2], [4.28, 3.99, 8.19], [4.28, 0.8, 8.84], [6.0, 2.42, 8.99], [4.28, 6.31, 9.0], [5.99, 0.19, 10.46], [4.28, 4.07, 10.52], [5.99, 5.72, 10.57], [5.99, 2.52, 11.28], [4.28, 0.44, 12.1], [4.28, 5.1, 12.69], [6.0, 6.75, 12.82], [4.28, 2.77, 12.91], [5.93, 4.49, 14.29], [4.28, 0.52, 14.43], [5.96, 2.17, 14.56], [5.97, 6.81, 15.12], [4.28, 4.85, 16.03], [4.28, 1.46, 16.76], [5.79, 3.21, 16.71], [4.28, 7.07, 16.75], [4.28, 1.68, 29.43], [4.28, 3.64, 28.93], [6.28, 1.22, 28.6], [2.28, 1.23, 28.6], [2.79, 7.18, 28.56], [2.39, 3.33, 28.53], [6.17, 3.33, 28.53], [5.77, 7.17, 28.56], [4.28, 6.17, 27.49], [0.85, 6.77, 27.63], [2.31, 5.57, 26.74], [2.79, 1.53, 26.71], [5.77, 1.53, 26.72], [6.25, 5.57, 26.74], [5.69, 3.63, 26.46], [2.87, 3.62, 26.46], [0.85, 0.95, 25.95], [4.28, 6.84, 25.58], [0.86, 3.12, 25.73], [4.28, 1.19, 25.22], [6.35, 6.39, 24.79], [2.21, 6.39, 24.79], [2.81, 4.46, 24.51], [2.34, 0.61, 24.49], [6.22, 0.62, 24.49], [5.75, 4.46, 24.51], [4.28, 3.3, 23.64], [0.86, 3.94, 23.68], [2.33, 2.78, 22.81], [2.81, 6.62, 22.81], [5.75, 6.62, 22.81], [6.23, 2.78, 22.82], [5.64, 0.84, 22.51], [2.92, 0.84, 22.51], [0.86, 6.05, 22.04], [4.28, 4.13, 21.6], [0.86, 0.38, 21.77], [4.28, 6.28, 21.33], [6.29, 3.64, 20.89], [2.27, 3.64, 20.88], [2.86, 1.71, 20.6], [2.37, 5.7, 20.58], [6.19, 5.71, 20.58], [5.7, 1.71, 20.6], [4.28, 0.51, 19.67], [0.85, 1.09, 19.82], [2.33, 7.82, 19.03], [2.78, 3.91, 18.8], [5.78, 3.91, 18.8], [6.22, 7.82, 19.03], [5.72, 5.98, 18.56], [2.84, 5.98, 18.56], [0.85, 3.46, 18.41], [0.85, 5.77, 18.2]], "relaxed_positions_A": [[2.57, 3.75, 6.71], [0.85, 7.66, 6.76], [2.57, 1.44, 6.57], [2.57, 6.05, 7.2], [0.86, 3.99, 8.19], [0.86, 0.8, 8.84], [2.57, 2.42, 8.99], [0.85, 6.31, 9.0], [2.57, 0.19, 10.46], [0.86, 4.07, 10.52], [2.57, 5.72, 10.57], [2.57, 2.52, 11.28], [0.86, 0.44, 12.11], [0.86, 5.1, 12.75], [2.57, 6.75, 12.84], [0.86, 2.78, 12.94], [2.63, 4.42, 14.26], [0.86, 0.51, 14.46], [2.59, 2.11, 14.53], [2.59, 6.74, 15.17], [0.86, 4.56, 15.81], [0.86, 1.44, 16.89], [2.71, 3.15, 16.63], [0.86, 6.9, 16.64], [6.0, 3.75, 6.71], [4.28, 7.66, 6.76], [5.99, 1.44, 6.57], [5.99, 6.05, 7.2], [4.28, 3.99, 8.19], [4.28, 0.8, 8.84], [6.0, 2.42, 8.99], [4.28, 6.31, 9.0], [5.99, 0.19, 10.46], [4.28, 4.07, 10.52], [5.99, 5.72, 10.57], [5.99, 2.52, 11.28], [4.28, 0.44, 12.09], [4.28, 5.1, 12.7], [5.99, 6.75, 12.84], [4.28, 2.76, 12.91], [5.94, 4.42, 14.26], [4.28, 0.46, 14.42], [5.97, 2.11, 14.53], [5.97, 6.74, 15.17], [4.28, 4.78, 16.05], [4.28, 1.45, 16.85], [5.85, 3.15, 16.63], [4.28, 7.03, 16.81], [4.28, 1.73, 29.54], [4.28, 3.69, 29.04], [6.28, 1.27, 28.71], [2.28, 1.27, 28.71], [2.79, 7.22, 28.67], [2.39, 3.38, 28.64], [6.17, 3.38, 28.64], [5.77, 7.22, 28.68], [4.28, 6.22, 27.6], [0.85, 6.82, 27.74], [2.31, 5.62, 26.85], [2.79, 1.57, 26.83], [5.77, 1.58, 26.83], [6.25, 5.62, 26.85], [5.69, 3.67, 26.57], [2.87, 3.67, 26.57], [0.85, 0.99, 26.06], [4.28, 6.89, 25.69], [0.85, 3.17, 25.84], [4.28, 1.24, 25.33], [6.35, 6.44, 24.9], [2.21, 6.44, 24.9], [2.81, 4.51, 24.63], [2.33, 0.66, 24.6], [6.22, 0.66, 24.6], [5.75, 4.51, 24.62], [4.28, 3.34, 23.75], [0.86, 3.98, 23.79], [2.35, 2.81, 22.94], [2.81, 6.67, 22.92], [5.75, 6.67, 22.92], [6.22, 2.81, 22.94], [5.64, 0.88, 22.62], [2.92, 0.88, 22.62], [0.86, 6.08, 22.16], [4.28, 4.18, 21.7], [0.86, 0.44, 21.86], [4.28, 6.35, 21.45], [6.3, 3.69, 21.0], [2.26, 3.69, 21.0], [2.82, 1.77, 20.68], [2.36, 5.75, 20.69], [6.2, 5.76, 20.69], [5.74, 1.77, 20.68], [4.28, 0.53, 19.78], [0.85, 1.09, 19.95], [2.34, 7.85, 19.15], [2.76, 3.93, 19.02], [5.8, 3.93, 19.02], [6.22, 7.85, 19.15], [5.73, 6.0, 18.65], [2.83, 6.0, 18.65], [0.85, 3.61, 18.38], [0.85, 5.81, 18.28]], "largest_force_eV_per_A": 0.115}, "run_times": ["structure search with the learned potential PET-MAD and D3 (102 atoms): 329 s on 16 vCPUs (AMD EPYC).", "r²SCAN+rVV10 relaxation of a slab in our DFT code, 7 runs (48 to 102 atoms): 44 to 339 s each on 16 vCPUs (AMD EPYC).", "r²SCAN+rVV10 single point of a slab in our DFT code, 7 runs (48 to 102 atoms): 40 to 227 s each on 16 vCPUs (AMD EPYC, Intel Xeon)."]}